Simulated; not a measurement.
{"guest": "Ga", "face": "tetragonal WSi₂(112)", "about": "Ga in place of Si, from the face inwards. That bears on whether it gathers at the face of a growing film of WSi2, or is buried in it. The face was cut from the crystal with a = 3.23, c = 7.86 Å, with Si outermost. Its outer atoms shift off their symmetric places, in patterns that lie within 0.02 eV a cell of one another.", "method": "Plane-wave PAW DFT in VASP 6.6.1, with its usual datasets at 450 eV. rev-vdW-DF2 made the structures, from the proposals of the learned potential PET-MAD. RPBE, BEEF-vdW and r²SCAN+rVV10 are single points on those, with all lengths scaled to each one's own lattice. The face is an ideal one, in a small cell with no other defect, and energies are electronic unless they say otherwise. The slab is W20Si48, 10.4 Å thick with its lowest 20 atoms held, in a cell of 0.83 nm² by 24 Å. Its k-mesh is 3×2 shifted for structures and 4×4 shifted for energies, which are extrapolated from a Gaussian smearing of 0.2 eV, and have a dipole correction. The slab's runs have no spin, and each state was tested for a magnet from one start in rev-vdW-DF2. Against rev-vdW-DF2's, lengths are +0.5% in RPBE, +0.0% in BEEF-vdW, -0.6% in r²SCAN+rVV10. The guest is counted from GaH3 less 3/2 H2, in the gas, and the atom that it replaces from solid Si, which needn't be in equilibrium with this compound.", "search": "One Si atom was replaced in each of 4 of its planes. At each site, PET-MAD relaxed 32 starts up to 1.5 Å off the site, and DFT the lowest one or two that stayed within 2.4 Å of it and left the other atoms on theirs. Any structure in which whole planes of the film had slid was set aside, even if lower, since these values are for the unfaulted film. The guest may be lower between the atoms, on top of the face, or where a neighbour has filled the site, none of which is sought here, and nor is any barrier.", "known_errors": ["Our check against measurements, mostly quoted ones, had only lone atoms in pure metals, with no halogen and only two on a lattice site. It added the interstitials' zero-point energies. For the deepest H's energy against the enthalpy of solution in the bulk, in 14 cases (H), rev-vdW-DF2 was off by a mean 0.11 eV (24% of their mean size), and by 21% in the changes between them, which met our mark. The first figure is 42% in RPBE, 52% in BEEF-vdW and 23% in r²SCAN+rVV10. For the face's state against the deepest, beside the enthalpy of segregation, in 15 cases (C, S, Si and H), rev-vdW-DF2 was off by a mean 0.29 eV (23% of their mean size), and by 56% in the changes between them, which missed our mark. The first figure is 25% in RPBE, 25% in BEEF-vdW and 30% in r²SCAN+rVV10. Those on a lattice site were off by 0.70 eV (50%) and 0.75 eV (79%), against measurements that we had marked beforehand as weak.", "In random samples, the differences between a case's states and tops moved by a mean 0.01 eV (1% of their mean size) and at most 0.10 eV, in 174 cases, with two more k-points each way in rev-vdW-DF2. Lone atoms' formation energies then moved by a mean 0.01 eV (1% of their mean size) and at most 0.14 eV, in 171 cases. The Bader charges' grid wasn't tested.", "Our DFT code, a second code with its own datasets, differed on the energies between states and tops by a mean 0.02 eV (1% of their mean size) and at most 0.14 eV, in 122 cases, and in r²SCAN+rVV10 by a mean 0.02 eV (1% of their mean size) and at most 0.15 eV, in 122 cases. It didn't repeat the formation energies.", "On lattice sites, a larger slab moved those differences in rev-vdW-DF2 by a mean 0.11 eV (13% of their mean size) and at most 0.53 eV, in 18 cases, and the formation energies by a mean 0.09 eV (5% of their mean size) and at most 0.59 eV, in 20 cases.", "Between the atoms, a larger slab moved those differences in rev-vdW-DF2 by a mean 0.08 eV (4% of their mean size) and at most 0.37 eV, in 9 cases, and the formation energies by a mean 0.05 eV (4% of their mean size) and at most 0.20 eV, in 9 cases.", "With three times the starts, on the same potential, 1 of 119 states and 1 of 15 tops were new or over 0.05 eV lower."], "sites": [{"site_under_the_outermost_atoms_Å": 0.0, "the_guest_lies": "in the site", "formation_energy_eV": {"rev-vdW-DF2": -1.83, "RPBE": -1.49, "BEEF-vdW": -1.73, "r²SCAN+rVV10": -1.87, "range": "0.38 eV, 22% of their mean size", "signs": "agree"}, "energy_over_that_at_4.4_Å_eV": {"rev-vdW-DF2": -0.98, "RPBE": -1.05, "BEEF-vdW": -1.11, "r²SCAN+rVV10": -0.91, "range": "0.20 eV, 20% of their mean size", "signs": "agree"}, "in_rev-vdW-DF2": {"move_off_the_site_Å": 0.15, "height_over_the_clean_face's_outermost_atoms_Å": 0.13, "nearest_neighbours_Å": {"W": [2.6, 2.76], "Si": [2.64, 2.68, 2.73, 2.99, 3.05]}, "bader_charge_e": 0.21, "largest_move_of_a_film_atom_Å": 0.1, "it_and_its_neighbours_Å": "Ga 0.00 0.00 0.13; W 0.04 -2.22 -1.22; Si 0.03 0.12 -2.50; Si -2.25 1.30 -0.51; Si 2.31 1.31 -0.51; W 0.04 2.40 -1.22; Si -2.24 -0.98 -1.58; Si 2.31 -0.99 -1.60"}}, {"site_under_the_outermost_atoms_Å": 0.5, "the_guest_lies": "in the site", "formation_energy_eV": {"rev-vdW-DF2": -1.45, "RPBE": -1.09, "BEEF-vdW": -1.32, "r²SCAN+rVV10": -1.53, "range": "0.44 eV, 33% of their mean size", "signs": "agree"}, "energy_over_that_at_4.4_Å_eV": {"rev-vdW-DF2": -0.61, "RPBE": -0.66, "BEEF-vdW": -0.7, "r²SCAN+rVV10": -0.57, "range": "0.13 eV, 20% of their mean size", "signs": "agree"}, "in_rev-vdW-DF2": {"move_off_the_site_Å": 0.27, "height_over_the_clean_face's_outermost_atoms_Å": -0.26, "nearest_neighbours_Å": {"Si": [2.51, 2.61, 2.69, 2.7], "W": [2.67, 2.81, 2.87]}, "bader_charge_e": 0.05, "largest_move_of_a_film_atom_Å": 0.21, "it_and_its_neighbours_Å": "Ga 0.00 0.00 -0.26; Si 2.16 -1.26 -0.08; Si 0.07 2.23 -1.61; W -2.24 1.09 -1.23; Si -2.37 -1.26 -0.04; Si 0.07 -2.31 -1.67; W 2.41 1.08 -1.22; W 0.08 -0.04 -3.13"}}, {"site_under_the_outermost_atoms_Å": 2.5, "the_guest_lies": "in the site", "formation_energy_eV": {"rev-vdW-DF2": -0.78, "RPBE": -0.36, "BEEF-vdW": -0.54, "r²SCAN+rVV10": -0.89, "range": "0.53 eV, 82% of their mean size", "signs": "agree"}, "energy_over_that_at_4.4_Å_eV": {"rev-vdW-DF2": 0.07, "RPBE": 0.08, "BEEF-vdW": 0.08, "r²SCAN+rVV10": 0.07, "range": "0.01 eV, of values near zero", "signs": "agree"}, "in_rev-vdW-DF2": {"move_off_the_site_Å": 0.03, "height_over_the_clean_face's_outermost_atoms_Å": -2.52, "nearest_neighbours_Å": {"Si": [2.49, 2.57, 2.61, 2.66, 2.72], "W": [2.62, 2.66, 2.68, 2.69, 2.7]}, "bader_charge_e": 0.1, "largest_move_of_a_film_atom_Å": 0.35, "it_and_its_neighbours_Å": "Ga 0.00 0.00 -2.52; Si -0.34 -0.09 -0.05; Si -0.01 -2.25 -3.76; Si -0.02 2.30 -3.76; W -0.02 0.04 -5.14; Si 2.25 -1.09 -1.61; W -0.01 2.31 -1.19; W 2.31 1.20 -3.15; W -0.01 -2.33 -1.17; W -2.34 1.20 -3.14; Si -2.32 -1.09 -1.63"}}, {"site_under_the_outermost_atoms_Å": 4.4, "the_guest_lies": "in the site", "formation_energy_eV": {"rev-vdW-DF2": -0.84, "RPBE": -0.44, "BEEF-vdW": -0.62, "r²SCAN+rVV10": -0.96, "range": "0.52 eV, 73% of their mean size", "signs": "agree"}, "in_rev-vdW-DF2": {"move_off_the_site_Å": 0.04, "height_over_the_clean_face's_outermost_atoms_Å": -4.38, "nearest_neighbours_Å": {"Si": [2.62, 2.62, 2.64, 2.65, 2.79, 3.13, 3.14], "W": [2.64, 2.66, 2.69, 2.7, 2.72]}, "bader_charge_e": 0.12, "largest_move_of_a_film_atom_Å": 0.24, "it_and_its_neighbours_Å": "Ga 0.00 0.00 -4.38; Si 2.28 -1.13 -3.76; Si -2.28 -1.13 -3.76; W 0.00 -2.31 -3.10; Si 0.00 2.26 -5.74; Si 0.00 -2.27 -5.76; W 0.00 2.33 -3.10; W 2.31 1.17 -5.12; W -2.32 1.17 -5.12; W 0.00 0.02 -7.10; Si -0.01 0.04 -1.59; Si -2.27 1.13 -2.53; Si 2.27 1.13 -2.54"}}], "run_times": ["rev-vdW-DF2 single points on a crystal at several volumes in VASP, 2 runs (2 to 3 atoms): 327 to 395 s each on 16 vCPUs (AMD EPYC, Intel Xeon).", "RPBE single points on a crystal at several volumes in VASP, 2 runs (2 to 3 atoms): 23 to 76 s each on 16 vCPUs (AMD EPYC, Intel Xeon).", "BEEF-vdW single points on a crystal at several volumes in VASP, 2 runs (2 to 3 atoms): 395 to 552 s each on 16 vCPUs (AMD EPYC).", "r²SCAN+rVV10 single points on a crystal at several volumes in VASP, 2 runs (2 to 3 atoms): 250 to 367 s each on 16 vCPUs (AMD EPYC).", "a search with the learned potential PET-MAD, 5 runs (68 atoms): 69 to 108 s each on 16 vCPUs (AMD EPYC).", "rev-vdW-DF2 relaxation of a slab in VASP, with the learned potential PET-MAD choosing the steps, 6 runs (68 atoms): 526 to 934 s each on 16 vCPUs (AMD EPYC, Intel Xeon).", "rev-vdW-DF2 single point on a slab in VASP, with Bader's charges by critic2, 5 runs (68 atoms): 570 to 893 s each on 16 vCPUs (AMD EPYC, Intel Xeon).", "RPBE, BEEF-vdW and r²SCAN+rVV10 single points on a slab in VASP, 5 runs (68 atoms): 3,457 to 3,875 s each on 16 vCPUs (AMD EPYC, Intel Xeon).", "rev-vdW-DF2 test for spin in VASP, 5 runs (68 atoms): 994 to 1,220 s each on 16 vCPUs (AMD EPYC, Intel Xeon).", "rev-vdW-DF2 relaxation of a molecule, and its single points in four functionals, in VASP, 2 runs (2 to 4 atoms): 132 to 321 s each on 16 vCPUs (AMD EPYC)."]}